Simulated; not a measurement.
{"formula": "CaNpBr6", "space_group": "C2/m", "property": "band gap", "method": {"name": "HSE06, without phonons or spin–orbit coupling", "program": "dft", "known_error": "We have no test on such magnets, and in our tests on four magnetic dioxides of actinides HSE06 missed the measured gap by 0.3 eV on average."}, "notes": ["Whether the gap is direct is judged in the zone of the magnetic cell, which is twice as large as the crystal's primitive cell and folds its bands.", "Spin–orbit coupling, which is left out, splits a partly filled f shell, and may change this gap markedly.", "The remaining notes are on the crystal's structure and ground state.", "A partly filled 5f shell has several states in r²SCAN, and a calculation can end in one that is up to 0.1 eV per atom above the lowest, with another gap and another ranking of the magnetic orders.", "The ground state's moments on neptunium are the spins alone, without the orbital moments that spin–orbit coupling brings. The real moments on neptunium, and their order, may be quite different, or they may vanish.", "r²SCAN puts the filled 5f levels of neptunium too high and the empty ones too low, so the real gap may be much wider than r²SCAN's, as it was by 1.5 to 2 eV in our tests of three dioxides.", "r²SCAN+rVV10 can choose the wrong magnetic order, or give one to a crystal that really has none."], "values": {"band_gap_eV": 2.94, "gap_type": "indirect", "least_direct_gap_eV": 3.0, "band_gap_with_spin_orbit_eV": null}, "structure": {"cell": {"a": 7.005, "b": 11.664, "c": 6.975, "beta": 107.25}, "sites": [["Ca", "2a", 0, 0, 0], ["Np", "2d", 0, 0.5, 0.5], ["Br", "4i", 0.2497, 0, 0.7376], ["Br", "8j", 0.2364, 0.3353, 0.7455]], "relaxed_in": "r²SCAN+rVV10", "starting_structure": "a calculated one from the Alexandria database"}, "ground_state": {"method": "r²SCAN+rVV10", "program": "dft", "energy_above_hull_meV_per_atom": 1, "band_gap_eV": 1.6, "band_gap_with_spin_orbit_eV": 1.52, "magnetic_order": "antiferromagnetic"}, "notes_on_the_results": {"notes": ["HSE06 with spin–orbit coupling isn't set up here for magnets. The change that the coupling makes in r²SCAN+rVV10 would leave a gap of 2.86 eV, but what it does to this partly filled shell there needn't hold in HSE06."]}, "run_times": {"this_property": ["HSE06 single point with band energies, 2 runs (16 atoms, 12 k-points, bands at 6 k-points, spin-polarised): 8.8 to 11 min each on 16 vCPUs (Intel Xeon).", "PBEsol+U single point, 2 runs (16 atoms, 8 k-points, spin-polarised): 14 s to 2.6 min each on 4 vCPUs (Intel Xeon).", "PBEsol+U search for the lowest filling of the orbitals (16 atoms, 8 k-points, spin-polarised, light settings): 3.5 min on 4 vCPUs (Intel Xeon).", "Together these used 5.6 vCPU-hours."]}}